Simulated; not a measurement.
{"formula": "AlV3O9", "space_group": "C2/c", "property": "point defect", "of": {"defect": "interstitial H"}, "method": {"name": "r²SCAN supercell at one k-point, searched from several starting structures in PBEsol, corrected for its size, and set against HSE06's band edges", "program": "VASP 6.6.1, with our DFT code for the band edges and the permittivity, our DFT code for the search for higher spins, and pydefect 0.10.1 for the correction"}, "notes": ["Charges from +1 to −1 were calculated, in a supercell of 78 atoms whose images lie 9.8 Å apart. There, at one mean-value k-point, away from Γ, VASP relaxed eleven defect structures with PBEsol, and then, with r²SCAN, the best at each charge that the defect held. A relaxation stops, often at its first step in the second functional, once it is predicted to gain under 4 meV more in the first or 8 meV in the second, and that gain is counted. One that runs out of steps may have up to 50 meV left. The size correction (after Kumagai and Oba) uses a static permittivity of 8.2 to 9.3 by axis.", "The remaining notes are on the crystal's structure and ground state.", "In our tests on thirteen oxides of pentavalent V, the gap in r²SCAN was from 13% narrower than the measured one to 30% wider, and more often wider."], "values": {"host_band_gap_eV": 3.9, "stable_charges": [1, 0, -1], "transition_levels": [{"charges": "+1/0", "above_valence_band_eV": 2.74, "below_conduction_band_eV": 1.15}, {"charges": "0/-1", "above_valence_band_eV": 3.45, "below_conduction_band_eV": 0.45}], "formation_energy_with_fermi_level_at_valence_band_top_eV": {"+1": -2.1, "0": 0.64, "-1": 4.09}, "formation_energy_with_fermi_level_in_mid_gap_eV": -0.15, "growth_for_these_energies": {"favours_the_defect": "most", "chemical_potentials_from_elements_at_0_K_eV": {"H": -0.91}, "in_equilibrium_with": ["the phases into which the crystal would decompose, in its place", "solid AlVO₄ from the Materials Project", "solid V₂O₅ from our own calculations", "solid V₆O₁₃ from the Materials Project", "solid AlVO₄·H₂O (structure by analogy)"]}, "unpaired_electrons": {"+1": 0, "0": 1, "-1": 2}, "capture_of_a_carrier": {"charge_before": 0, "captures": "hole", "zero_phonon_line_eV": 2.74, "relaxation_energy_eV": 0.73, "mean_phonon_energy_meV": 108, "huang_rhys_factor": null, "classical_barrier_to_nonradiative_capture_eV": null, "emission_peak_if_radiative_eV": 2.01, "emission_width_at_300_K_eV": 0.67}}, "structure": {"cell": {"a": 13.834, "b": 6.854, "c": 9.838, "beta": 125.85}, "sites": [["Al", "4c", 0.25, 0.25, 0], ["V", "4e", 0, 0.4858, 0.25], ["V", "8f", 0.1248, 0.1031, 0.1823], ["O", "4a", 0, 0, 0], ["O", "8f", 0.0734, 0.3337, 0.1939], ["O", "8f", 0.1033, 0.3762, 0.9076], ["O", "8f", 0.1693, 0.0355, 0.8476], ["O", "8f", 0.2333, 0.1294, 0.1586]], "relaxed_in": "r²SCAN", "starting_structure": "a calculated one from the Alexandria database"}, "ground_state": {"method": "r²SCAN", "program": "our DFT code", "energy_above_hull_meV_per_atom": 7, "magnetic_order": "none"}, "notes_on_the_results": {"notes": ["Aligned by the mean electrostatic potential, HSE06's valence-band top lies 0.72 eV below r²SCAN's, and its conduction-band bottom 0.48 eV above r²SCAN's, whose gap is 2.70 eV with the supercell's settings. Unless it is said below, a deep level stays put while those edges move, so its depth changes by that edge's shift.", "At a charge of +1, it has 1 O at 1.03 Å. At a charge of 0, with one unpaired electron and 60% of the atoms' spin on one V, it has 1 O at 0.99 Å. At a charge of −1, with two unpaired electrons and 61% of the atoms' spin on three V, it has 1 O at 1.01 Å.", "These energies put the crystal 7 meV per atom above its competing phases of other formulas, which is within the functional's error, so it is taken as level with them, which narrows the chemical potentials' range or fixes them. From H₂ gas at 1000 K and 1 bar, whatever else that would form, H⁺ costs −2.30 eV with the Fermi level at the valence-band top.", "Where a closed shell's last filled and first empty orbitals lay close in energy and were at least partly localised, our DFT code relaxed it in r²SCAN both without spin and as a triplet. For the charge of −1, where they lay 0.05 eV apart, the triplet was then relaxed in VASP too, and there it lies 1.21 eV lower than the closed shell once the spread carriers have moved with the band edges (0.26 eV lower before), and so takes its place. No state with opposed spins and no net moment was sought.", "At a charge of 0 the defect can capture a hole from the valence-band top, which frees 2.74 eV. The atoms then move, by 1.5 amu^½ Å in mass-weighted distance, and give 0.73 eV to phonons, so the emission peaks at 2.01 eV. Of that relaxation, 0.26 eV is the correction for the cell's size, mostly for the ions' polarisation beyond it. The motion and its forces are only those within the cell. By the forces that set off that motion, the phonons' mean energy is 108 meV. That makes the band 0.66 eV wide at half its height in the cold, and 0.67 eV at 300 K. The classical barrier to capture and the Huang–Rhys factor are too sensitive to the small forces that were left on the initial structure to be given. Any error in HSE06's gap passes into these energies. Stiff modes rule the phonons' mean energy, so a Huang–Rhys factor made from it would be a lower bound. The hole is taken from its band's edge, though by this method it first traps itself in this crystal, by 0.43 eV, which would lower the zero-phonon line by as much. In our tests in GaN, this method's emission peaks were 0.15 to 0.9 eV too low.", "In r²SCAN the lowest state at a charge of −1 came from the proton's own structure, and lies 1.48 eV below the best from the other starting structures. From +1 to that state the H stays bonded to O, and the highest filled orbital then has its largest share, 40%, on one V.", "H is bonded at −1 as it is at +1, so it isn't a hydride there, and the two electrons are on the host.", "H₂ and O₂ are taken as no richer than at 1000 K and 1 bar, and all else is at 0 K. Steam and hydrogen's other gaseous compounds are counted only as solids at 0 K, so in a crystal that hydrogen reduces easily the true formation energy is higher. With the Fermi level less than 2.10 eV above the valence-band top its energy is below zero, so it would form until it had pushed the Fermi level back.", "The level (0/−1) lies inside r²SCAN's own conduction band, and would leave the gap if it moved with that edge to HSE06's. By this method, the last electron at a charge of −1 is bound hardly more deeply, if at all, than one that traps itself in the perfect crystal, which gains 0.41 eV with its self-interaction avoided. So it may belong or pass to the host, and that charge may not be stable. Each charge's spin was chosen at a k-point that splits degenerate levels, and in PBEsol unless another came close there or a triplet was run as above, so a higher one may be the true one. Only its likeliest places were calculated, so a lower one may have been missed. Only the nearest neighbours are listed, so longer bonds may be left out. In such a compound of V, HSE06's gap may be too wide as well as too narrow, and the levels' depths err with it. The edges' error also passes into the formation energies of charged states, and of those with a shallow or localised carrier."], "on_the_method": {"known_error": "This sort of defect wasn't checked systematically, but donors' levels deeper than 0.1 eV were 0.4 eV from measured ones on average, and anion vacancies' 0.6 eV; formation energies were 0.5 eV off for Schottky and Frenkel pairs, nearly all in halides, and a like calculation of neutral oxygen vacancies was 0.8 eV off."}}, "run_times": {"this_property": ["Our DFT code, r²SCAN single point (26 atoms, 30 k-points): 6 s on 4 vCPUs (AMD EPYC 9R45).", "Our DFT code, HSE06 single point with band energies (26 atoms, 30 k-points, bands at 2 k-points): 2.6 min on 16 vCPUs (AMD EPYC).", "Our DFT code, r²SCAN single point with band energies (26 atoms, 60 k-points, bands at 4 k-points): 9 s on 16 vCPUs (AMD EPYC).", "Our DFT code, r²SCAN DFPT Γ-point phonons, permittivity and Born charges with their ground state (26 atoms, 45 k-points, further k-points of its own for the field's response): 61 s on 16 vCPUs (AMD EPYC).", "pydefect, finite-size charge corrections, 16 runs: 2 to 4 s each on 4 vCPUs, summing to 40 s.", "Our DFT code, r²SCAN relaxation of a supercell's atoms, to compare its spins, 2 runs (79 atoms, 1 k-point): 2.1 min (4 steps) and 7.6 min (spin-polarised, 6 steps) on 4 vCPUs (Intel Xeon).", "Its runs, timed or not, include those on the perfect crystal, and any on an element, but not those behind its hull of competing phases."]}}